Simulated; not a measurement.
{"property": "adsorption energy", "adsorbate": "O3", "adsorbate_name": "ozone", "adsorbate_formula": "O3", "surface": "W(110), with half a layer of O in threefold hollows (2×1)", "series": ["Adsorption of oxidants on W(110), with half a layer of O in threefold hollows (2×1), changing the oxidant", "Adsorption of O3 on metals with adsorbed O, changing the metal, with its usual cover of O"], "definition": "The energy of the slab with one adsorbate, less those of the relaxed clean slab and the free adsorbate, so that a negative one means binding. It has no zero-point, thermal or spin–orbit term.", "method": "Plane-wave PAW DFT, with a dipole correction and Gaussian smearing of 0.2 eV, extrapolated to none. r²SCAN+rVV10 relaxed the slabs at a cutoff of 570 eV with a Γ-centred 3×3 mesh. rev-vdW-DF2 and vdW-DF2 each relaxed the lowest structure and its references again, with no search of its own (so a looser form may be lower in it) and with the slab scaled to its own lattice, at 510 eV (570 for vdW-DF2). The free adsorbate is in a box, at Γ with 0.01 eV of smearing. The DFT code's cutoffs are the middle of a smooth edge, and its single points have its search for lower electronic states. The slab's runs have no spin.", "slab": "The slab was cut from the bulk crystal, with 4 atomic layers. The lowest 2 are held at the bulk's places. Its cell has 64 W and 8 O, and one adsorbate on one side, which is 0.88 per nm².", "search": "The learned potential PET-MAD with D3 and another learned potential proposed poses from 208 starts and 24 further moves. DFT took a few steps in 9 trials, and went on to relax 5. The search was for the whole molecule, and didn't look for its reactions, whose products may lie much lower. Starts were put in contact, so a barrier may lie between the gas and a structure here.", "known_errors": "This sort of face wasn't checked against measurements. On others r²SCAN+rVV10 mostly bound small adsorbates too strongly, with mean errors of 23% for atoms, radicals and CO on bare metals, 31% for other molecules there and 41% on bare conducting compounds. Against the RPA on its own structures, on Cu, Ru, Mo and TiN, r²SCAN+rVV10 bound molecules more strongly by 0.42 eV on average (44%, in 38 cases), and atoms and radicals by 0.45 eV (12%, in 17). rev-vdW-DF2 did so by 21% and 13%. In 70 random cases, two searches that were at least as thorough as this one differed by over 0.05 eV in five (by up to 1.2 eV, or about 50%), and in a sixth only one of them found a minimum with the molecule whole. So a lower structure is missed in a few per cent or more. In 25 cases, 1.3 to 2 times the area moved the energy by 0.02 eV on average (1%), and 0.19 at most. On ten metallic faces two more held layers moved CO's and O's energies by 0.06 eV on average (2%), and by 0.13 at most.", "outcome": "No start stayed whole when DFT relaxed it, even one that began with no bond to the surface, so there is no value for the whole adsorbate. The rest is for the lowest product of those starts or of the same at other sites, which needn't be the lowest that there is.", "energy_of_that_product_eV": {"r²SCAN+rVV10": -13.77, "rev-vdW-DF2": -12.77, "vdW-DF2": -12.21}, "agreement": "The 3 functionals agree on the sign. They span 1.56 eV, or 11% of r²SCAN+rVV10's value.", "in_r²SCAN+rVV10": {"geometry": {"about": "A bond here is a distance within 0.4 Å of the sum of two covalent radii, or 0.3 Å with H.", "binding": "It is split into 3 × O (bonded to the surface's W). Within the adsorbate 2 O–O bonds opened. Within the slab 2 W–O bonds opened and 2 W–O bonds formed.", "bonds_to_the_surface": {"adsorbate O (which had bonds to 1 O) to surface W (which had 1 O among its neighbours)": {"ang": [1.99, 2.01, 2.06, 2.1], "bond_index_ICOBI": [0.59, 0.54, 0.53, 0.46]}, "adsorbate O (which had bonds to 2 O) to surface W (which had 2 O among its neighbours)": {"ang": [2.02, 2.04], "bond_index_ICOBI": [0.52, 0.53]}, "adsorbate O (which had bonds to 1 O) to surface W (which had 2 O among its neighbours)": {"ang": [2.08, 2.09], "bond_index_ICOBI": [0.49, 0.47]}, "adsorbate O (which had bonds to 2 O) to surface W (which had 1 O among its neighbours)": {"ang": [2.08], "bond_index_ICOBI": [0.48]}}, "height_of_its_lowest_O_over_the_outermost_O_ang": 0.01, "largest_move_in_the_slab_but_for_H_ang": {"O": 2.82}, "shortest_distance_to_its_periodic_images_ang": 8.15}, "rVV10's_term_within_the_whole_eV": -0.37, "bader_charges_e": {"net_on_the_adsorbate's_atoms": -3.28, "at_its_closest_bonds_before_and_after": {"adsorbate O (which had bonds to 2 O)": [0.23, -1.1], "surface W (which had 2 O among its neighbours)": [0.65, 1.03], "adsorbate O (which had bonds to 1 O)": [-0.12, -1.09], "surface W (which had 1 O among its neighbours)": [0.38, 0.77]}}, "dipole_of_the_free_adsorbate_debye": 0.65, "work_function_clean_and_covered_eV": [5.13, 5.63], "d_band_centre_of_the_clean_site_from_the_fermi_level_eV": {"W": -0.18}, "other_relaxed_structures": [{"binding": "It is split into 3 × O (bonded to the surface's W). Within the adsorbate 2 O–O bonds opened.", "energy_from_the_same_zero_eV": -13.59}], "structure": {"about": "In Å, from the slab's nearest atom, with z along the outward normal.", "cell_ang": [[10.951, 0.0, 0.0], [-3.65, 10.325, 0.0], [0.0, 0.0, 25.0]], "adsorbate": ["O -1.25 0.89 1.26", "O 0.53 3.50 1.22", "O -2.23 3.51 1.25"], "nearest_atoms_of_the_slab": ["W 0.00 0.00 0.00", "W -0.92 2.57 0.05", "W 1.88 2.52 0.07", "W 0.88 5.11 0.01", "W -1.95 5.16 0.05", "W -2.67 -0.06 0.08", "W -3.64 2.57 0.04", "O 1.48 0.83 1.21", "O -0.47 6.05 1.20", "O 3.29 3.51 1.23", "O -5.00 3.52 1.19", "O -4.07 0.88 1.21", "W -4.59 5.14 0.02", "O -3.20 -1.73 1.19", "W 0.03 3.83 -2.17", "W -2.70 3.83 -2.19", "W -1.79 1.24 -2.18", "W 3.50 5.20 0.05", "W -1.79 -2.64 0.05"]}}, "as_the_other_functionals_relaxed_it": {"rev-vdW-DF2": {"lattice_longer_by_percent": 0.3, "bond_from_its_O_to_W_ang": 2.0}, "vdW-DF2": {"lattice_longer_by_percent": 2.7, "bond_from_its_O_to_W_ang": 2.03}}, "orbital_levels_from_the_vacuum_eV": {"about": "An empty level within 1.2 eV of the vacuum is left out.", "r²SCAN+rVV10": {"free_adsorbate": {"highest_filled": -8.2, "lowest_empty": -6.0}}}, "runs_below": "They are those on the slab with its adsorbate, and any that ran out of memory. The references' had like inputs, and are left out with their warnings. The first steps were stopped after six on purpose, which the DFT code can call a failure.", "run_times": ["relaxations with a learned potential, and not DFT (75 atoms): 33 s on one shared H100.", "search for poses with the learned potential PET-MAD-S 1.6.0 and D3 (75 atoms): 318 s on 16 vCPUs (Intel Xeon).", "r²SCAN+rVV10 first steps from several poses in the DFT code, 4 runs (75 atoms): 248 to 2,073 s each on 8 vCPUs (AMD EPYC, Intel Xeon).", "r²SCAN+rVV10 relaxation, 4 runs (75 atoms): 390 to 2,344 s each on 8 vCPUs (AMD EPYC, Intel Xeon).", "run in the DFT code that needed more memory, 2 runs: 448 to 485 s each on 8 vCPUs (AMD EPYC).", "r²SCAN+rVV10 single point (75 atoms): 338 s on 16 vCPUs (AMD EPYC).", "r²SCAN+rVV10 single point (75 atoms): 359 s on 8 vCPUs (AMD EPYC).", "rev-vdW-DF2 relaxation (75 atoms): 122 s on 8 vCPUs (AMD EPYC).", "rev-vdW-DF2 single point (75 atoms): 72 s on 8 vCPUs (AMD EPYC).", "vdW-DF2 relaxation (75 atoms): 172 s on 8 vCPUs (AMD EPYC).", "vdW-DF2 single point (75 atoms): 94 s on 8 vCPUs (AMD EPYC)."]}